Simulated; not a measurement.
{"series": "added X (13.9 per nm², or 1 for each (1×1) cell of the unreconstructed face), on bare Rh(100)", "what_changes": "the halogen X", "about": "These values are gathered from the members' own records, and the series may have further members that aren't given here. A pair of members is compared in the methods that have both. The methods disagree on it if two put it in opposite orders, each by more than any stated margin, and it's otherwise too close to tell if one is within that margin. Signs are counted likewise. A percentage is null where the mean size is within the margin. Agreement between methods doesn't show that they're right.", "quantities": [{"quantity": "the mean energy of 1/2 X₂(g) → X(surface), in eV", "methods_and_checks": ["r²SCAN+rVV10, on the lowest structures that a search on learned potentials and DFT's relaxations found. A mean or a change counts from the starting surface. RPBE and rev-vdW-DF2 are single points on the r²SCAN+rVV10 structures and lattice, and of those only rev-vdW-DF2 has dispersion. The cell keeps the untreated lattice, so a modified layer can be strained. Energies have no zero-point, thermal or spin–orbit terms, and none is a barrier. Against measurements, r²SCAN+rVV10 overbound atoms on metals by a mean 12% of their bonds (28% for halogens), where RPBE erred by 5%, and its shifts of levels were off by 38%. Both missed our marks."], "members": [{"member": "F", "note": "The added atoms lie on the surface, and break none of its back bonds. Its own record lists a doubt.", "r²SCAN+rVV10": -2.79, "RPBE": -2.08, "rev-vdW-DF2": -2.48}, {"member": "Cl", "note": "Back bonds broken in the cell: 16. Added atoms that lie beneath a neighbour: 5. Atoms other than H, N, O, S and halogens that lie over 1.2 Å from the starting places that they best match: 2 Rh (up to 5.6 Å; 2 lifted by over 1.5 Å, and at most 3.4). New bonds among the surface's own atoms: 1 Rh–Rh. Its own record lists a doubt.", "r²SCAN+rVV10": -1.68, "RPBE": -0.94, "rev-vdW-DF2": -1.44}, {"member": "Br", "note": "Back bonds broken in the cell: 32. Added atoms that lie beneath a neighbour: 4. Atoms other than H, N, O, S and halogens that lie over 1.2 Å from the starting places that they best match: 4 Rh (up to 5.9 Å; 4 lifted by over 1.5 Å, and at most 4.2). Its own record lists a doubt.", "r²SCAN+rVV10": -1.5, "RPBE": -0.83, "rev-vdW-DF2": -1.24}, {"member": "I", "note": "Back bonds broken in the cell: 16. Added atoms that lie beneath a neighbour: 2. Atoms other than H, N, O, S and halogens that lie over 1.2 Å from the starting places that they best match: 2 Rh (up to 4.6 Å; 2 lifted by over 1.5 Å, and at most 4.2). Its own record lists a doubt.", "r²SCAN+rVV10": -1.46, "RPBE": -0.65, "rev-vdW-DF2": -1.27}], "agreement": {"margin": 0.03, "all methods": {"on_each_member's_sign": {"agree": 4, "disagree": 0}, "on_each_pair's_order": {"agree": 5, "disagree": 0, "too_close_to_tell": 1}}, "RPBE against r²SCAN+rVV10": {"on_each_member's_sign": {"agree": 4, "disagree": 0}, "on_each_pair's_order": {"agree": 6, "disagree": 0}, "mean_difference": 0.732, "mean_absolute_difference_as_percent_of_the_mean_size": 39.4, "mean_absolute_difference_in_changes_between_members_as_percent_of_their_mean_size": 10.8}, "rev-vdW-DF2 against r²SCAN+rVV10": {"on_each_member's_sign": {"agree": 4, "disagree": 0}, "on_each_pair's_order": {"agree": 5, "disagree": 0, "too_close_to_tell": 1}, "mean_difference": 0.25, "mean_absolute_difference_as_percent_of_the_mean_size": 13.5, "mean_absolute_difference_in_changes_between_members_as_percent_of_their_mean_size": 9.1}}}, {"quantity": "the change of the work function, in eV", "methods_and_checks": [{"for": ["F"], "about": "r²SCAN+rVV10, on the lowest structures that a search on learned potentials and DFT's relaxations found. A mean or a change counts from the starting surface. RPBE and rev-vdW-DF2 are single points on the r²SCAN+rVV10 structures and lattice, and of those only rev-vdW-DF2 has dispersion. The cell keeps the untreated lattice, so a modified layer can be strained. Energies have no zero-point, thermal or spin–orbit terms, and none is a barrier. Against measurements, r²SCAN+rVV10 overbound atoms on metals by a mean 12% of their bonds (28% for halogens), where RPBE erred by 5%, and its shifts of levels were off by 38%. Both missed our marks."}, {"for": ["Cl", "Br", "I"], "about": "r²SCAN+rVV10, on the lowest structures that a search on learned potentials and DFT's relaxations found. A mean or a change counts from the starting surface. RPBE and rev-vdW-DF2 are single points on the r²SCAN+rVV10 structures and lattice, and of those only rev-vdW-DF2 has dispersion. The cell keeps the untreated lattice, so a modified layer can be strained. Energies have no zero-point, thermal or spin–orbit terms, and none is a barrier. Against measurements, r²SCAN+rVV10 overbound atoms on metals by a mean 12% of their bonds (28% for halogens), where RPBE erred by 5%, and its shifts of levels were off by 38%. Both missed our marks. A rebuilt layer's shift of levels depends on the structure that its search ended in, which all the methods share. In 76 such layers a second search moved it by a mean 22% (0.24 eV) in r²SCAN+rVV10, and by up to 2 eV, with a change of sign. It moved 78 plain overlayers' shifts by a mean 4%, and seven of those by 0.05 to 0.5 eV."}], "members": [{"member": "F", "note": "Its own record lists a doubt.", "r²SCAN+rVV10": 2.41, "RPBE": 2.2, "rev-vdW-DF2": 2.14}, {"member": "Cl", "note": "Its own record lists a doubt.", "r²SCAN+rVV10": 1.71, "RPBE": 1.65, "rev-vdW-DF2": 1.43}, {"member": "Br", "note": "Its own record lists a doubt.", "r²SCAN+rVV10": 0.32, "RPBE": 0.39, "rev-vdW-DF2": 0.26}, {"member": "I", "note": "Its own record lists a doubt.", "r²SCAN+rVV10": 0.78, "RPBE": 0.71, "rev-vdW-DF2": 0.51}], "agreement": {"margin": 0.03, "all methods": {"on_each_member's_sign": {"agree": 4, "disagree": 0}, "on_each_pair's_order": {"agree": 6, "disagree": 0}}, "RPBE against r²SCAN+rVV10": {"on_each_member's_sign": {"agree": 4, "disagree": 0}, "on_each_pair's_order": {"agree": 6, "disagree": 0}, "mean_difference": -0.0675, "mean_absolute_difference_as_percent_of_the_mean_size": 7.9, "mean_absolute_difference_in_changes_between_members_as_percent_of_their_mean_size": 11.8}, "rev-vdW-DF2 against r²SCAN+rVV10": {"on_each_member's_sign": {"agree": 4, "disagree": 0}, "on_each_pair's_order": {"agree": 6, "disagree": 0}, "mean_difference": -0.22, "mean_absolute_difference_as_percent_of_the_mean_size": 16.9, "mean_absolute_difference_in_changes_between_members_as_percent_of_their_mean_size": 9.2}}}, {"quantity": "the energy to take off Rh(g), in eV", "methods_and_checks": ["r²SCAN+rVV10. Each value is one local removal from the lowest structure that a search found, with ligands from within 5 Å. What stays behind was only relaxed, so a value is an upper bound, and can jump by several eV between members with the atom that was within reach and how well its hole heals. All the methods share those structures, so their agreement doesn't make such a jump a trend in etching. None has been checked against a measurement. RPBE and rev-vdW-DF2 are single points on the r²SCAN+rVV10 structures and lattice, and of those only rev-vdW-DF2 has dispersion. The cell keeps the untreated lattice, so a modified layer can be strained. Energies have no zero-point, thermal or spin–orbit terms, and none is a barrier."], "members": [{"member": "F", "note": "Bonds cut: 8 Rh–Rh and 2 Rh–F. Its own record lists a doubt.", "r²SCAN+rVV10": 6.31, "RPBE": 5.13, "rev-vdW-DF2": 6.49}, {"member": "Br", "note": "Bonds cut: 5 Rh–Br. Its own record lists a doubt.", "r²SCAN+rVV10": 6.09, "RPBE": 5.34, "rev-vdW-DF2": 5.88}], "agreement": {"margin": 0.03, "all methods": {"on_each_member's_sign": {"agree": 2, "disagree": 0}, "on_each_pair's_order": {"agree": 0, "disagree": 1}}, "RPBE against r²SCAN+rVV10": {"on_each_member's_sign": {"agree": 2, "disagree": 0}, "on_each_pair's_order": {"agree": 0, "disagree": 1}, "mean_difference": -0.965, "mean_absolute_difference_as_percent_of_the_mean_size": 15.6, "mean_absolute_difference_in_changes_between_members_as_percent_of_their_mean_size": 195.5}, "rev-vdW-DF2 against r²SCAN+rVV10": {"on_each_member's_sign": {"agree": 2, "disagree": 0}, "on_each_pair's_order": {"agree": 1, "disagree": 0}, "mean_difference": -0.015, "mean_absolute_difference_as_percent_of_the_mean_size": 3.1, "mean_absolute_difference_in_changes_between_members_as_percent_of_their_mean_size": 177.3}}}, {"quantity": "the energy to take off RhX₃(g), in eV", "methods_and_checks": ["r²SCAN+rVV10. Each value is one local removal from the lowest structure that a search found, with ligands from within 5 Å. What stays behind was only relaxed, so a value is an upper bound, and can jump by several eV between members with the atom that was within reach and how well its hole heals. All the methods share those structures, so their agreement doesn't make such a jump a trend in etching. None has been checked against a measurement. RPBE and rev-vdW-DF2 are single points on the r²SCAN+rVV10 structures and lattice, and of those only rev-vdW-DF2 has dispersion. The cell keeps the untreated lattice, so a modified layer can be strained. Energies have no zero-point, thermal or spin–orbit terms, and none is a barrier."], "members": [{"member": "F", "note": "Bonds cut: 8 Rh–Rh and 6 Rh–F. It had 2 of its 3 ligands, but by the net change it left 1 of those behind, and took 2 from other atoms. Its own record lists a doubt.", "r²SCAN+rVV10": 3.78, "RPBE": 0.88, "rev-vdW-DF2": 3.16}, {"member": "Cl", "note": "Bonds cut: 1 Rh–Rh and 5 Rh–Cl. It had 3 of its 3 ligands already. Its own record lists a doubt.", "r²SCAN+rVV10": 3.34, "RPBE": 1.35, "rev-vdW-DF2": 3.1}, {"member": "Br", "note": "Bonds cut: 5 Rh–Br. It had 3 of its 3 ligands already. Its own record lists a doubt.", "r²SCAN+rVV10": 4.5, "RPBE": 2.78, "rev-vdW-DF2": 4.08}], "agreement": {"margin": 0.03, "all methods": {"on_each_member's_sign": {"agree": 3, "disagree": 0}, "on_each_pair's_order": {"agree": 2, "disagree": 1}}, "RPBE against r²SCAN+rVV10": {"on_each_member's_sign": {"agree": 3, "disagree": 0}, "on_each_pair's_order": {"agree": 2, "disagree": 1}, "mean_difference": -2.2, "mean_absolute_difference_as_percent_of_the_mean_size": 56.9, "mean_absolute_difference_in_changes_between_members_as_percent_of_their_mean_size": 101.7}, "rev-vdW-DF2 against r²SCAN+rVV10": {"on_each_member's_sign": {"agree": 3, "disagree": 0}, "on_each_pair's_order": {"agree": 3, "disagree": 0}, "mean_difference": -0.427, "mean_absolute_difference_as_percent_of_the_mean_size": 11.0, "mean_absolute_difference_in_changes_between_members_as_percent_of_their_mean_size": 32.8}}}]}